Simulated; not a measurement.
{"formula": "LaMgAl11O19", "space_group": "P6_3mc", "property": "electronic permittivity and Born charges", "method": {"name": "HSE06 perturbation theory, with the ions held, on the structure from r²SCAN", "program": "dft", "known_error": "In our tests of HSE06 on 19 crystals without moments, the electronic permittivity was typically 2% from the measured one, and at worst 35% too low."}, "notes": ["The indices and the reflectance, at normal incidence, hold well below the gap and above the vibrations, and the polarisability is by Clausius and Mossotti's relation. A single permittivity is a mean over directions, and the single index and the reflectance follow from the mean electronic permittivity. The principal indices are listed lowest first, and the birefringence is their spread.", "Tensors have x along a and y in the plane of a and b, and a Born tensor is that of the atom at its site's listed position, with a row for each direction of the field. An element's sites are numbered in the structure's order.", "The structure's stability wasn't tested in HSE06.", "The remaining notes are on the crystal's structure and ground state.", "The gap in r²SCAN is typically 20 to 30% too narrow, by our tests."], "structure": {"cell": {"a": 5.587, "c": 22.082}, "sites": [["La", "2b", "1/3", "2/3", 0.0005], ["Mg", "2b", "1/3", "2/3", 0.2759], ["Al", "2a", 0, 0, 0.252], ["Al", "2a", 0, 0, 0.4859], ["Al", "2b", "1/3", "2/3", 0.4374], ["Al", "2b", "1/3", "2/3", 0.5585], ["Al", "2b", "1/3", "2/3", 0.7233], ["Al", "6c", 0.1668, 0.8332, 0.8561], ["Al", "6c", 0.1685, 0.8315, 0.1411], ["O", "2a", 0, 0, 0.1037], ["O", "2a", 0, 0, 0.4026], ["O", "2b", "1/3", "2/3", 0.1871], ["O", "2b", "1/3", "2/3", 0.8051], ["O", "6c", 0.148, 0.852, 0.3054], ["O", "6c", 0.1566, 0.8434, 0.6983], ["O", "6c", 0.1805, 0.8195, 0.4981], ["O", "6c", 0.4935, 0.5065, 0.9002], ["O", "6c", 0.4963, 0.5037, 0.0972]], "relaxed_in": "r²SCAN", "starting_structure": "a calculated one from the Materials Project"}, "values": {"electronic_permittivity": 3.18, "refractive_index": 1.78, "principal_refractive_indices": [1.778, 1.784, 1.784], "birefringence": 0.006, "reflectance_below_the_gap": 0.079, "electronic_polarisability_Å3_per_formula_unit": 30.0, "electronic_permittivity_tensor": [[3.18, 0, 0], [0, 3.18, 0], [0, 0, 3.16]], "born_charges_e": [{"site": "La", "mean": 4.15, "tensor": [[4.11, 0, 0], [0, 4.11, 0], [0, 0, 4.22]]}, {"site": "Mg", "mean": 2.11, "tensor": [[2.05, 0, 0], [0, 2.05, 0], [0, 0, 2.24]]}, {"site": "Al1", "mean": 2.9, "tensor": [[2.64, 0, 0], [0, 2.64, 0], [0, 0, 3.41]]}, {"site": "Al2", "mean": 2.76, "tensor": [[2.68, 0, 0], [0, 2.68, 0], [0, 0, 2.92]]}, {"site": "Al3", "mean": 2.99, "tensor": [[3.14, 0, 0], [0, 3.14, 0], [0, 0, 2.69]]}, {"site": "Al4", "mean": 3.01, "tensor": [[3.13, 0, 0], [0, 3.13, 0], [0, 0, 2.78]]}, {"site": "Al5", "mean": 2.96, "tensor": [[2.87, 0, 0], [0, 2.87, 0], [0, 0, 3.13]]}, {"site": "Al6", "mean": 2.89, "tensor": [[3.04, -0.21, 0.12], [-0.21, 2.8, -0.07], [0.13, -0.08, 2.84]]}, {"site": "Al7", "mean": 2.89, "tensor": [[3.03, -0.15, -0.14], [-0.15, 2.86, 0.08], [-0.25, 0.15, 2.78]]}, {"site": "O1", "mean": -1.9, "tensor": [[-1.9, 0, 0], [0, -1.9, 0], [0, 0, -1.92]]}, {"site": "O2", "mean": -1.95, "tensor": [[-1.82, 0, 0], [0, -1.82, 0], [0, 0, -2.2]]}, {"site": "O3", "mean": -1.95, "tensor": [[-1.92, 0, 0], [0, -1.92, 0], [0, 0, -2.02]]}, {"site": "O4", "mean": -2.05, "tensor": [[-1.85, 0, 0], [0, -1.85, 0], [0, 0, -2.45]]}, {"site": "O5", "mean": -1.94, "tensor": [[-1.88, -0.02, 0], [-0.02, -1.9, 0], [0, 0, -2.04]]}, {"site": "O6", "mean": -2.04, "tensor": [[-2.11, 0.16, -0.11], [0.16, -1.93, 0.07], [-0.09, 0.05, -2.09]]}, {"site": "O7", "mean": -2.1, "tensor": [[-2.35, 0.07, -0.05], [0.07, -2.27, 0.03], [-0.06, 0.03, -1.67]]}, {"site": "O8", "mean": -2.02, "tensor": [[-2.06, 0.06, -0.14], [0.06, -1.99, 0.08], [-0.17, 0.1, -2.03]]}, {"site": "O9", "mean": -2.02, "tensor": [[-2.06, 0.11, 0.12], [0.11, -1.94, -0.07], [0.13, -0.08, -2.06]]}]}, "measured": ["Measured on LaMgAl11O19 (hexagonal, P63/mmc): refractive index 1.764 (single crystal, along c).", "Measured on LaMgAl11O19 (hexagonal, P63/mmc): refractive index 1.769 (single crystal, in the basal plane)."], "ground_state": {"method": "r²SCAN", "program": "dft", "energy_above_hull_meV_per_atom": 0, "magnetic_order": "none"}, "run_times": {"this_property": ["HSE06 single point (64 atoms, 9 k-points): 2.5 min on 16 vCPUs (Intel Xeon).", "HSE06 DFPT permittivity and Born charges with their ground state (64 atoms, 9 k-points, further k-points of its own for the field's response): 2.0 min on 32 vCPUs (Intel Xeon).", "Together these used 1.7 vCPU-hours."]}}